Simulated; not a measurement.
{"formula": "Sc4CO2N", "space_group": "I4/mmm", "property": "Bader charges", "method": {"name": "r²SCAN, with Bader's analysis of the density", "program": "our DFT code", "known_error": "In our tests on over 100 crystals, our DFT code's and VASP's mean charges of an element differed by 0.01 e in the median, and by about 0.3 e at most, in perchlorates, where our DFT code's match a calculation with all the electrons."}, "notes": ["A Bader charge is not an oxidation state: in a salt it's usually smaller, and in an alloy it also counts how the atoms share the space.", "Our own script averages the atoms' charges, and gives any maximum of the density on a bond between two like atoms of a non-metal or metalloid to those atoms.", "Electrons between the atoms, as in an electride, count as an atom's unless the density has a maximum there."], "values": {"mean_charges_e": {"Sc": 1.79, "C": -2.19, "O": -1.51, "N": -1.94}, "mean_basin_volumes_Å3": {"Sc": 9.1, "C": 16.2, "O": 12.4, "N": 14.4}}, "structure": {"cell": {"a": 4.522, "c": 8.97}, "sites": [["Sc", "4c", 0, 0.5, 0], ["Sc", "4e", 0, 0, 0.25], ["C", "2a", 0, 0, 0], ["O", "4d", 0, 0.5, 0.25], ["N", "2b", 0, 0, 0.5]], "relaxed_in": "r²SCAN", "starting_structure": "a calculated one from the Alexandria database"}, "ground_state": {"method": "r²SCAN", "program": "our DFT code", "energy_above_hull_meV_per_atom": 25, "magnetic_order": "none"}, "run_times": {"this_property": ["Our DFT code, r²SCAN single point with Bader charges (8 atoms, 972 k-points): 13 s on 4 vCPUs (AMD EPYC)."]}}